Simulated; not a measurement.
{"formula": "Cu2GaAlSe2S2", "space_group": "C2", "property": "point defect", "of": {"defect": "Mg on Ga's site"}, "method": {"name": "r²SCAN supercell at one k-point, searched from several starting structures in PBEsol, corrected for its size, and set against HSE06's band edges", "program": "VASP 6.6.1, with our DFT code for the band edges and the permittivity, and pydefect 0.10.1 for the correction", "known_error": "Twenty-four acceptors' levels were 0.26 eV from measured ones on average, and mostly too deep; formation energies were 0.5 eV off for Schottky and Frenkel pairs, nearly all in halides, and a like calculation of neutral oxygen vacancies was 0.8 eV off."}, "notes": ["Charges from +1 to −1 were calculated, in a supercell of 48 atoms whose images lie 10.2 Å apart. There, at one mean-value k-point, away from Γ, VASP relaxed seven defect structures with PBEsol, and then, with r²SCAN, the best at each charge that the defect held. A relaxation stops, often at its first step in the second functional, once it is predicted to gain under 4 meV more in the first or 8 meV in the second, and that gain is counted. One that runs out of steps may have up to 50 meV left. The size correction (after Kumagai and Oba) uses a static permittivity of 9.2 to 9.9 by axis.", "Only the nearest neighbours are listed, so longer bonds may be left out.", "The remaining notes are on the crystal's structure and ground state.", "r²SCAN puts Cu's and Ag's filled d levels too high, so such a compound's gap is typically 0.6 to 1.1 eV too narrow, and can close."], "structure": {"cell": {"a": 7.705, "b": 10.788, "c": 5.462, "beta": 135.1}, "sites": [["Cu", "2a", 0, 0, 0], ["Cu", "2b", 0, 0.2795, 0.5], ["Ga", "2a", 0, 0.5131, 0], ["Al", "2b", 0, 0.7711, 0.5], ["Se", "4c", 0.2442, 0.1417, 0.9971], ["S", "4c", 0.249, 0.8897, 0.5072]], "relaxed_in": "r²SCAN", "starting_structure": "a calculated one from the Materials Project"}, "values": {"host_band_gap_eV": 2.17, "stable_charges": [0, -1], "transition_levels": [{"charges": "0/-1", "above_valence_band_eV": 0.1, "below_conduction_band_eV": 2.07, "kind": "shallow acceptor"}], "formation_energy_with_fermi_level_at_valence_band_top_eV": {"0": 0.94, "-1": 1.03}, "formation_energy_with_fermi_level_in_mid_gap_eV": -0.05, "growth_for_these_energies": {"favours_the_defect": "most", "chemical_potentials_from_elements_at_0_K_eV": {"Mg": -2.95, "Ga": -1.82}, "in_equilibrium_with": ["the phases into which the crystal would decompose, in its place", "solid CuGaSe₂ from the Materials Project", "solid MgSe from the Materials Project", "solid Cu₂GaSe₃ from OQMD"]}}, "ground_state": {"method": "r²SCAN", "program": "our DFT code", "energy_above_hull_meV_per_atom": 30, "magnetic_order": "none"}, "notes_on_the_results": {"notes": ["Aligned by the mean electrostatic potential, HSE06's valence-band top lies 0.70 eV below r²SCAN's, and its conduction-band bottom 0.13 eV above r²SCAN's, whose gap is 1.34 eV with the supercell's settings. Unless it is said below, a deep level stays put while those edges move, so its depth changes by that edge's shift.", "The level (0/−1) is shallow: no deeper state of its hole was found by a search that began in PBEsol, and a hydrogen-like model with a calculated band mass of 0.65 free-electron masses binds it by roughly 0.098 eV.", "At a charge of −1, it has 2 S at 2.40 Å and 2 Se at 2.50 Å, where Ga had 2 S at 2.32 Å and 2 Se at 2.40 Å.", "These energies put the crystal 30 meV per atom above its competing phases of other formulas, which is within the functional's error, so it is taken as level with them, which narrows the chemical potentials' range or fixes them.", "With the Fermi level less than 1.14 eV below the conduction-band bottom its energy is below zero, so it would form until it had pushed the Fermi level back."]}, "run_times": {"this_property": ["Our DFT code, r²SCAN single point (8 atoms, 75 k-points): 11 s on 4 vCPUs (Intel Xeon 6975P-C).", "Our DFT code, HSE06 single point with band energies (8 atoms, 112 k-points, bands at 3 k-points): 2.0 min on 16 vCPUs (AMD EPYC).", "Our DFT code, r²SCAN single point with band energies (8 atoms, 128 k-points, bands at 4 k-points): 14 s on 4 vCPUs (AMD EPYC).", "Our DFT code, r²SCAN DFPT Γ-point phonons, permittivity and Born charges with their ground state (8 atoms, 128 k-points, further k-points of its own for the field's response): 93 s on 16 vCPUs (AMD EPYC).", "pydefect, finite-size charge corrections, 6 runs: 2 to 3 s each on 4 vCPUs, summing to 13 s.", "Its runs, timed or not, include those on the perfect crystal, and any on an element, but not those behind its hull of competing phases."]}}